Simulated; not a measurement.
{"formula": "GdFe2Si2", "space_group": "I4/mmm", "property": "optical response and colour of a metal", "method": {"name": "r²SCAN", "program": "dft", "known_error": "In our tests on 21 metals, its reflectance near 633 nm missed the measured one by 4 percentage points in the median, but by 19 to 28 in copper, TiN and AuAl₂, and in an earlier test by 38 in VN."}, "notes": ["The spectrum is that of independent particles, without local fields or spin–orbit coupling. The free electrons' damping isn't calculated, but taken as 0.1 eV. The transitions between bands are smeared by 0.1 eV, and their lifetimes, which would smooth peaks and dips, are left out.", "A reflectance is a flat surface's at normal incidence, and the colour is that of its mirror reflection in daylight. They and ε are means over polarisations. The film is free-standing and has that mean ε, and the sunlight is AM1.5G. The sphere is far smaller than the wavelength, and a value for a range is a mean over photon energy.", "These are the figures of the magnetic order that is given, and can change much with that order. The plasma energy and colour can be far off if the moments are false. r²SCAN misplaces the f levels of Gd, so the transitions from or to them are unreliable.", "The lowest plasmon is taken as the first energy at which ε₁ rises through zero with an ε₂ under 2, or under 5 if that zero is sharp. The strongest peak of energy loss can lie far higher. Over 8 eV ε₁ often grazes zero, so the plasmon can be many eV wide, and another zero could have counted. Its energy hasn't been tested against measurement.", "The remaining notes are on the crystal's structure and ground state.", "r²SCAN can give a metal moments that are too large, or that the real one lacks, and can choose the wrong order."], "structure": {"cell": {"a": 3.88, "c": 10.48}, "sites": [["Gd", "2a", 0, 0, 0], ["Fe", "4d", 0, 0.5, 0.25], ["Si", "4e", 0, 0, 0.3842]], "relaxed_in": "r²SCAN", "starting_structure": "a calculated one from the Materials Project"}, "values": {"unscreened_plasma_energy_of_free_electrons_eV": 3.96, "least_unscreened_plasma_energy_over_polarisations_eV": 3.51, "polarisation_of_plasmon_and_onset": "along c", "lowest_plasmon_eV": 16.73, "interband_onset_eV": null, "reflectance_percent": {"450 nm": 41, "550 nm": 45, "633 nm": 47, "650 nm": 47}, "permittivity_at_633_nm": {"ε1": 2.5, "ε2": 16}, "interband_ε2": {"0.5 eV": 31, "0.75 eV": 33, "1 eV": 23, "1.25 eV": 19, "1.5 eV": 18, "2 eV": 16, "3 eV": 13, "5 eV": 7.6}, "colour_CIELAB": {"L*": 73, "a*": 1, "b*": 4, "C*": 5}, "sunlight_absorbed_by_an_opaque_piece_percent": 49, "daylight_through_a_10_nm_film_percent": 31, "width_of_hyperbolic_range_eV": 0.0, "absorption_of_a_small_sphere_in_water_um2_per_um3": {"400 to 700 nm": 16, "700 to 1350 nm": 7.0}, "mean_interband_ε2_from_800_to_2500_nm": 25}, "ground_state": {"method": "r²SCAN", "program": "dft", "energy_above_hull_meV_per_atom": 0, "magnetic_order": "ferromagnetic"}, "notes_on_the_results": {"notes": ["The free electrons' plasma energy is 3.96 eV (3.5 across c and 4.7 along c). The plasmon is given for light polarised along c, where the crystal conducts best. That polarisation's ε₁ first rises through zero at 1.72 eV, but with an ε₂ of 11 that is too damped to count as a plasmon. The lowest zero that is sharp, or has little loss, is the plasmon at 16.73 eV.", "For light polarised along c, the ε₂ of the transitions between bands is already over 1 at 0.3 eV, the lowest energy that is looked at, so no onset is given. A clear window, in which it stays under 1 just above the plasmon, is looked for only where the plasmon lies under 5 eV.", "At 633 nm, by axis, ε is 2.1 + 18i across c and 3.4 + 11i along c. Depending on the polarisation, it reflects 50% across c and 40% along c, a contrast of 10 points.", "The absorption of a small sphere of it in water has no strong, clear peak between 0.5 and 5 eV, but rises to 51 μm² per μm³ by 5 eV. The sphere's plasmon needs ε₁ near −3.5 and a small ε₂.", "From 1.02 eV to 1.72 eV, ε₁ is negative for one polarisation and positive for another, and that is the widest of several such stretches. But to count as hyperbolic it has to be larger in size than ε₂ in both, and no such range is 0.05 eV wide. Within that stretch it comes nearest at 1.49 eV, where ε is 6.2 + 20i across c and −4.4 + 14i along c."]}, "run_times": {"this_property": ["r²SCAN single point with independent-particle optics (5 atoms, 1,125 k-points, 47 empty bands, spin-polarised): 8.6 min on 4 vCPUs (AMD EPYC)."]}}